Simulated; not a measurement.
{"property": "the formation energy and dipole of a step, from a vicinal face", "crystal": "fcc Ni", "terrace": "(111)", "step": "the A step (close-packed, with a square microfacet)", "vicinal_face": "(223)", "PBEsol_sizes_ang": {"terraces' width": 9.89, "step's period": 2.45, "step's height": 2.0}, "series": ["The A step (close-packed, with a square microfacet) on Ni(111), by the terraces' width", "The A step (close-packed, with a square microfacet) between (111) terraces, on the (223) faces of fcc crystals, by the crystal"], "method": "Plane-wave PAW DFT in VASP 6.6.1, in r²SCAN+rVV10, PBEsol, RPBE and LDA, with the dataset Ni (made for PBE), a cutoff of 400 eV and 0.3 eV of first-order Methfessel–Paxton smearing, from which the energies are extrapolated to none. In rVV10, b is 11.95. PBEsol relaxed the atoms, keeping their symmetry, until no force passed 0.010 eV/Å, with rough real-space projectors and 32 k-points in the whole zone. Each method's energy is a single point on that structure, stretched to the method's own bulk lattice, on 168 k-points in PBEsol and as dense a mesh in the others. Each slab's energy includes a small correction for the truncation of its Ewald sum. The runs began ferromagnetic, with collinear spins. There is no spin–orbit, zero-point or thermal term. No reconstruction was tried, though some real faces and edges have one.", "definitions": "A vicinal face is a regular staircase of terraces and steps, each one layer high. The step's energy is the face's energy less that of its terraces, for each period or length of step, so it includes the steps' interaction at this spacing. The terraces' part is read from a straight line through the energies of relaxed flat slabs of 4 to 13 layers, whose single points have 2025 k-points, at as many Ni atoms for the area projected on the terrace. That fit, and the mean that gives the terrace's work function, weight the thicker slabs more. The dipole is the fall in the work function from the flat terrace's, times the face's area for each period of step and the vacuum's permittivity, and is positive with its positive end outward. Each slab was cut from the bulk crystal with a centre of inversion, so that its two faces are alike, and no atom is held. Lengths are in Å, and atoms are listed from the outermost in. Neighbours are those within 2.94 Å as cut. An atom's move and the mean change in its distances to them are from the slab as cut. Its d centre is the mean energy of its filled d states, relative to the Fermi level. Its moment is that within its PAW sphere.", "known_errors": "This method missed our check against 13 measured step energies, some of which are free energies at high temperature. r²SCAN+rVV10's median error was 17% (PBEsol 11%, LDA 14%, RPBE 41%), within our mark of 20%, but only 61% of clearly different pairs came in the right order, where we asked for 80%. Its eight values on Cu, Ag, Pt and Pb were all within 20%, and two on TiN(100) within 31%. On Nb(110) it was five times the measured value, whose surface probably held oxygen. Its dipoles were 28% under the measured one on Cu(111), and 76% under on Pt(111). In PBEsol tests, steps' energies on Cu(111), Cu(100), Ru(0001), Mo(110) and Ir(111) stayed within ±1.5% in slabs 16 to 24 Å thick. Al's were up to 17% higher at 18 Å than at 24 Å with a denser k-mesh and wider smearing, and their dipoles were up to 3.5 times as large, or of the other sign. From 24 to 36 Å, four of Al's then stayed within ±3%, though their dipoles still moved by 10 to 28%. One on Ir(110) varied by ±9% from 18 to 30 Å, one on Pb(100) by ±10% from 18 to 24 Å, and one on Pb(111) by ±13% from 18 to 36 Å. On wide terraces of Cu and Ag, a k-mesh 1.7 times as dense each way moved them by 1 to 3%. Relaxing in each method moved those on Cu, Ru, Mo and TiN(100) by at most 0.5%. None of 13 steps found a lower structure when shaken in a cell twice as long.", "step_energy_meV_per_period": {"r²SCAN+rVV10": 473, "PBEsol": 444, "RPBE": 359, "LDA": 469}, "step_energy_meV_per_ang": {"r²SCAN+rVV10": 192.8, "PBEsol": 181.5, "RPBE": 142.9, "LDA": 193.5}, "agreement": "The methods agree on its sign, and their range is 26% of their mean.", "changes_in_PBEsol's_energy_per_period_in_numerical_checks": {"a slab about 13 Å thick in place of 18": "+1 meV (0%)", "a k-mesh about 1.25 times as coarse each way": "+1 meV (0%)", "the two flat slabs of the nearest thicknesses in place of the line through all": "+0 meV (0%)"}, "vicinal_face's_surface_energy_J_per_m2": {"r²SCAN+rVV10": 2.683, "PBEsol": 2.54, "RPBE": 1.871, "LDA": 2.761}, "vicinal_face's_work_function_eV": {"r²SCAN+rVV10": 4.77, "PBEsol": 5.01, "RPBE": 4.65}, "step_dipole_debye_per_period": {"r²SCAN+rVV10": 0.127, "PBEsol": 0.133, "RPBE": 0.12}, "left_out": "That work function and the dipole aren't given in LDA, where the runs met their tolerance on the energy before the densities had settled enough for those.", "change_in_PBEsol's_dipole_on_the_thinner_slab": "+0.000 debye (0%)", "in_PBEsol": {"missing_neighbours_per_period_beyond_the_terraces'": 2.0, "estimate_from_the_terrace's_energy_and_square_roots_of_neighbour_counts_meV_per_period": 556, "fall_in_the_step's_energy_by_relaxation_meV_per_period": 51, "slab": {"face": "(223)", "atoms": {"Ni": 42}, "thickness_in_the_terrace's_layers": 9.0, "cell_ang": [[2.448, 0.0, 0.0], [0.0, 10.094, 0.0], [0.0, 0.0, 29.2]], "upper_face's_atoms_that_lack_neighbours": ["Ni at 1.84 2.17 23.11; 7 neighbours; moved by +0.00 -0.05 -0.10; bonds -1.8%; d centre -1.66 eV; 0.74 μB", "Ni at 0.61 0.15 22.74; 9 neighbours; moved by +0.00 +0.00 -0.05; bonds -0.8%; d centre -1.84 eV; 0.69 μB", "Ni at 1.84 8.18 22.34; 9 neighbours; moved by +0.00 +0.01 -0.03; bonds -0.4%; d centre -1.81 eV; 0.68 μB", "Ni at 0.61 6.10 21.93; 9 neighbours; moved by +0.00 +0.02 -0.02; bonds -0.6%; d centre -1.82 eV; 0.68 μB", "Ni at 1.84 4.04 21.59; 10 neighbours; moved by +0.00 +0.03 +0.06; bonds +0.0%; d centre -1.87 eV; 0.67 μB"]}}, "terrace's_surface_energy_J_per_m2": {"r²SCAN+rVV10": 2.426, "PBEsol": 2.298, "RPBE": 1.683, "LDA": 2.5}, "terrace's_work_function_eV": {"r²SCAN+rVV10": 4.96, "PBEsol": 5.21, "RPBE": 4.83, "LDA": 5.5}, "bulk_lattices_ang": {"r²SCAN+rVV10": {"a": 3.47}, "PBEsol": {"a": 3.462}, "RPBE": {"a": 3.554}, "LDA": {"a": 3.426}}, "bulk_moments_muB": {"r²SCAN+rVV10": 0.73, "PBEsol": 0.63, "RPBE": 0.66, "LDA": 0.6}, "run_times": ["r²SCAN+rVV10 fit of a bulk lattice, in VASP (1 atoms): 470 s on 16 vCPUs (AMD EPYC).", "PBEsol fit of a bulk lattice, in VASP (1 atoms): 123 s on 16 vCPUs (AMD EPYC).", "RPBE fit of a bulk lattice, in VASP (1 atoms): 62 s on 16 vCPUs (Intel Xeon).", "LDA fit of a bulk lattice, in VASP (1 atoms): 122 s on 16 vCPUs (AMD EPYC).", "PBEsol relaxation of a slab, in VASP (42 atoms): 1,304 s on 32 vCPUs (AMD EPYC).", "r²SCAN+rVV10 single point of a slab, in VASP (42 atoms): 13,735 s on 32 vCPUs (AMD EPYC).", "PBEsol relaxation of a slab, in VASP, 11 runs (4 to 30 atoms): 81 to 1,362 s each on 16 vCPUs (AMD EPYC).", "r²SCAN+rVV10 single point of a slab, in VASP, 12 runs (4 to 13 atoms): 374 to 4,939 s each on 16 vCPUs (AMD EPYC, Intel Xeon).", "PBEsol single point of a slab, in VASP, 2 runs (42 atoms): 3,088 to 11,526 s each on 32 vCPUs (AMD EPYC).", "PBEsol single point of a slab, in VASP, 11 runs (4 to 30 atoms): 95 to 4,187 s each on 16 vCPUs (AMD EPYC).", "RPBE single point of a slab, in VASP (42 atoms): 3,680 s on 32 vCPUs (AMD EPYC).", "RPBE single point of a slab, in VASP, 10 runs (4 to 13 atoms): 90 to 1,719 s each on 16 vCPUs (AMD EPYC).", "LDA single point of a slab, in VASP (42 atoms): 4,208 s on 32 vCPUs (AMD EPYC).", "LDA single point of a slab, in VASP, 12 runs (4 to 13 atoms): 121 to 2,387 s each on 16 vCPUs (AMD EPYC, Intel Xeon)."]}